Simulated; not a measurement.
{"series": "on α-cristobalite SiO₂(101) with 4.9 single silanols per nm²: MEt₃ binds at O–H and loses Et as C₂H₆", "what_changes": "the central atom M", "about": "These values are gathered from the members' own records, and the series may have further members that aren't given here. A pair of members is compared in the methods that have both. The methods disagree on it if two put it in opposite orders, each by more than any stated margin, and it's otherwise too close to tell if one is within that margin. Signs are counted likewise. A percentage is null where the mean size is within the margin. Agreement between methods doesn't show that they're right.", "quantities": [{"quantity": "the barrier from the lowest earlier minimum on the surface to the saddle, in eV", "methods_and_checks": ["Plane-wave PAW DFT on slabs in the DFT code, with no zero-point terms. A learned potential proposed the structures, r²SCAN+rVV10 converged them, and any other method is a single point on those. This sort of step missed our check against measurements. Against 4 measured apparent activation energies, of silanes with silica's OH and of water with Al–CH₃, with zero-point terms added, r²SCAN+rVV10 was off by 0.27 eV on average (31% of their mean size), and too low in 2. On the same structures the error was 0.26 eV (30%) in HSE06-D3(BJ), 0.28 eV (33%) in rev-vdW-DF2, 0.48 eV (56%) in RPBE. Of 5 differences over 0.3 eV between those cases, r²SCAN+rVV10 had the right sign in 3, and was off by 0.45 eV (55%) on average. One reference was measured in supercritical CO₂, and one is our slope through two measured rates. No barrier of a metal precursor, or on a nitride, was checked. As a rough test of energies, one molecule's ligand exchanges in r²SCAN+rVV10 released this share of a whole cycle's measured heat, which includes the film's condensation: 72% for Al₂O₃. RPBE has no dispersion term, so can put a state that dispersion binds, as it does a large adsorbed molecule, far too high. The methods' agreement is therefore also counted without it. A value “on a cluster” is a hybrid's on the slab, corrected to the named method on a cluster that is cut from it, and so isn't independent of that hybrid's."], "members": [{"member": "Al (monomer)", "r²SCAN+rVV10": 0.54, "CCSD(T) on a cluster": 0.69, "HSE06-D3(BJ)": 0.56, "rev-vdW-DF2": 0.51, "RPBE": 0.41, "ωB97M-V": 0.68}, {"member": "Ga", "r²SCAN+rVV10": 0.73, "CCSD(T) on a cluster": 0.91, "HSE06-D3(BJ)": 0.77, "rev-vdW-DF2": 0.67, "RPBE": 0.66, "ωB97M-V": 0.89}], "agreement": {"margin": 0.03, "all methods but CCSD(T) on a cluster and RPBE": {"on_each_member's_sign": {"agree": 2, "disagree": 0}, "on_each_pair's_order": {"agree": 1, "disagree": 0}}, "all methods": {"on_each_member's_sign": {"agree": 2, "disagree": 0}, "on_each_pair's_order": {"agree": 1, "disagree": 0}}, "HSE06-D3(BJ) against r²SCAN+rVV10": {"on_each_member's_sign": {"agree": 2, "disagree": 0}, "on_each_pair's_order": {"agree": 1, "disagree": 0}, "mean_difference": 0.03, "mean_absolute_difference_as_percent_of_the_mean_size": 4.7, "mean_absolute_difference_in_changes_between_members_as_percent_of_their_mean_size": 10.5}, "rev-vdW-DF2 against r²SCAN+rVV10": {"on_each_member's_sign": {"agree": 2, "disagree": 0}, "on_each_pair's_order": {"agree": 1, "disagree": 0}, "mean_difference": -0.045, "mean_absolute_difference_as_percent_of_the_mean_size": 7.1, "mean_absolute_difference_in_changes_between_members_as_percent_of_their_mean_size": 15.8}, "ωB97M-V against r²SCAN+rVV10": {"on_each_member's_sign": {"agree": 2, "disagree": 0}, "on_each_pair's_order": {"agree": 1, "disagree": 0}, "mean_difference": 0.15, "mean_absolute_difference_as_percent_of_the_mean_size": 23.6, "mean_absolute_difference_in_changes_between_members_as_percent_of_their_mean_size": 10.5}, "CCSD(T) on a cluster against r²SCAN+rVV10": {"on_each_member's_sign": {"agree": 2, "disagree": 0}, "on_each_pair's_order": {"agree": 1, "disagree": 0}, "mean_difference": 0.165, "mean_absolute_difference_as_percent_of_the_mean_size": 26.0, "mean_absolute_difference_in_changes_between_members_as_percent_of_their_mean_size": 15.8}, "RPBE against r²SCAN+rVV10": {"on_each_member's_sign": {"agree": 2, "disagree": 0}, "on_each_pair's_order": {"agree": 1, "disagree": 0}, "mean_difference": -0.1, "mean_absolute_difference_as_percent_of_the_mean_size": 15.7, "mean_absolute_difference_in_changes_between_members_as_percent_of_their_mean_size": 31.6}}}, {"quantity": "the largest rise on the whole way from the reactants to the products, any desorption included, in eV", "methods_and_checks": ["Plane-wave PAW DFT on slabs in the DFT code, with no zero-point terms. A learned potential proposed the structures, r²SCAN+rVV10 converged them, and any other method is a single point on those. This sort of step missed our check against measurements. Against 4 measured apparent activation energies, of silanes with silica's OH and of water with Al–CH₃, with zero-point terms added, r²SCAN+rVV10 was off by 0.27 eV on average (31% of their mean size), and too low in 2. On the same structures the error was 0.26 eV (30%) in HSE06-D3(BJ), 0.28 eV (33%) in rev-vdW-DF2, 0.48 eV (56%) in RPBE. Of 5 differences over 0.3 eV between those cases, r²SCAN+rVV10 had the right sign in 3, and was off by 0.45 eV (55%) on average. One reference was measured in supercritical CO₂, and one is our slope through two measured rates. No barrier of a metal precursor, or on a nitride, was checked. As a rough test of energies, one molecule's ligand exchanges in r²SCAN+rVV10 released this share of a whole cycle's measured heat, which includes the film's condensation: 72% for Al₂O₃. RPBE has no dispersion term, so can put a state that dispersion binds, as it does a large adsorbed molecule, far too high. The methods' agreement is therefore also counted without it. A value “on a cluster” is a hybrid's on the slab, corrected to the named method on a cluster that is cut from it, and so isn't independent of that hybrid's."], "members": [{"member": "Al (monomer)", "r²SCAN+rVV10": 0.54, "CCSD(T) on a cluster": 0.69, "HSE06-D3(BJ)": 0.56, "rev-vdW-DF2": 0.51, "RPBE": 0.41, "ωB97M-V": 0.68}, {"member": "Ga", "r²SCAN+rVV10": 0.73, "CCSD(T) on a cluster": 0.91, "HSE06-D3(BJ)": 0.77, "rev-vdW-DF2": 0.67, "RPBE": 0.94, "ωB97M-V": 0.89}], "agreement": {"margin": 0.03, "all methods but CCSD(T) on a cluster and RPBE": {"on_each_member's_sign": {"agree": 2, "disagree": 0}, "on_each_pair's_order": {"agree": 1, "disagree": 0}}, "all methods": {"on_each_member's_sign": {"agree": 2, "disagree": 0}, "on_each_pair's_order": {"agree": 1, "disagree": 0}}, "HSE06-D3(BJ) against r²SCAN+rVV10": {"on_each_member's_sign": {"agree": 2, "disagree": 0}, "on_each_pair's_order": {"agree": 1, "disagree": 0}, "mean_difference": 0.03, "mean_absolute_difference_as_percent_of_the_mean_size": 4.7, "mean_absolute_difference_in_changes_between_members_as_percent_of_their_mean_size": 10.5}, "rev-vdW-DF2 against r²SCAN+rVV10": {"on_each_member's_sign": {"agree": 2, "disagree": 0}, "on_each_pair's_order": {"agree": 1, "disagree": 0}, "mean_difference": -0.045, "mean_absolute_difference_as_percent_of_the_mean_size": 7.1, "mean_absolute_difference_in_changes_between_members_as_percent_of_their_mean_size": 15.8}, "ωB97M-V against r²SCAN+rVV10": {"on_each_member's_sign": {"agree": 2, "disagree": 0}, "on_each_pair's_order": {"agree": 1, "disagree": 0}, "mean_difference": 0.15, "mean_absolute_difference_as_percent_of_the_mean_size": 23.6, "mean_absolute_difference_in_changes_between_members_as_percent_of_their_mean_size": 10.5}, "CCSD(T) on a cluster against r²SCAN+rVV10": {"on_each_member's_sign": {"agree": 2, "disagree": 0}, "on_each_pair's_order": {"agree": 1, "disagree": 0}, "mean_difference": 0.165, "mean_absolute_difference_as_percent_of_the_mean_size": 26.0, "mean_absolute_difference_in_changes_between_members_as_percent_of_their_mean_size": 15.8}, "RPBE against r²SCAN+rVV10": {"on_each_member's_sign": {"agree": 2, "disagree": 0}, "on_each_pair's_order": {"agree": 1, "disagree": 0}, "mean_difference": 0.04, "mean_absolute_difference_as_percent_of_the_mean_size": 26.8, "mean_absolute_difference_in_changes_between_members_as_percent_of_their_mean_size": 178.9}}}, {"quantity": "the saddle's energy from the gas, in eV", "methods_and_checks": ["Plane-wave PAW DFT on slabs in the DFT code, with no zero-point terms. A learned potential proposed the structures, r²SCAN+rVV10 converged them, and any other method is a single point on those. This sort of step missed our check against measurements. Against 4 measured apparent activation energies, of silanes with silica's OH and of water with Al–CH₃, with zero-point terms added, r²SCAN+rVV10 was off by 0.27 eV on average (31% of their mean size), and too low in 2. On the same structures the error was 0.26 eV (30%) in HSE06-D3(BJ), 0.28 eV (33%) in rev-vdW-DF2, 0.48 eV (56%) in RPBE. Of 5 differences over 0.3 eV between those cases, r²SCAN+rVV10 had the right sign in 3, and was off by 0.45 eV (55%) on average. One reference was measured in supercritical CO₂, and one is our slope through two measured rates. No barrier of a metal precursor, or on a nitride, was checked. As a rough test of energies, one molecule's ligand exchanges in r²SCAN+rVV10 released this share of a whole cycle's measured heat, which includes the film's condensation: 72% for Al₂O₃. RPBE has no dispersion term, so can put a state that dispersion binds, as it does a large adsorbed molecule, far too high. The methods' agreement is therefore also counted without it. A value “on a cluster” is a hybrid's on the slab, corrected to the named method on a cluster that is cut from it, and so isn't independent of that hybrid's."], "members": [{"member": "Al (monomer)", "r²SCAN+rVV10": -0.8, "CCSD(T) on a cluster": -0.65, "HSE06-D3(BJ)": -0.8, "rev-vdW-DF2": -0.64, "RPBE": 0.39, "ωB97M-V": -0.66}, {"member": "Ga", "r²SCAN+rVV10": -0.27, "CCSD(T) on a cluster": -0.1, "HSE06-D3(BJ)": -0.24, "rev-vdW-DF2": -0.16, "RPBE": 0.94, "ωB97M-V": -0.12}], "agreement": {"margin": 0.03, "all methods but CCSD(T) on a cluster and RPBE": {"on_each_member's_sign": {"agree": 2, "disagree": 0}, "on_each_pair's_order": {"agree": 1, "disagree": 0}}, "all methods": {"on_each_member's_sign": {"agree": 0, "disagree": 2}, "on_each_pair's_order": {"agree": 1, "disagree": 0}}, "HSE06-D3(BJ) against r²SCAN+rVV10": {"on_each_member's_sign": {"agree": 2, "disagree": 0}, "on_each_pair's_order": {"agree": 1, "disagree": 0}, "mean_difference": 0.015, "mean_absolute_difference_as_percent_of_the_mean_size": 2.8, "mean_absolute_difference_in_changes_between_members_as_percent_of_their_mean_size": 5.7}, "rev-vdW-DF2 against r²SCAN+rVV10": {"on_each_member's_sign": {"agree": 2, "disagree": 0}, "on_each_pair's_order": {"agree": 1, "disagree": 0}, "mean_difference": 0.135, "mean_absolute_difference_as_percent_of_the_mean_size": 25.2, "mean_absolute_difference_in_changes_between_members_as_percent_of_their_mean_size": 9.4}, "ωB97M-V against r²SCAN+rVV10": {"on_each_member's_sign": {"agree": 2, "disagree": 0}, "on_each_pair's_order": {"agree": 1, "disagree": 0}, "mean_difference": 0.145, "mean_absolute_difference_as_percent_of_the_mean_size": 27.1, "mean_absolute_difference_in_changes_between_members_as_percent_of_their_mean_size": 1.9}, "CCSD(T) on a cluster against r²SCAN+rVV10": {"on_each_member's_sign": {"agree": 2, "disagree": 0}, "on_each_pair's_order": {"agree": 1, "disagree": 0}, "mean_difference": 0.16, "mean_absolute_difference_as_percent_of_the_mean_size": 29.9, "mean_absolute_difference_in_changes_between_members_as_percent_of_their_mean_size": 3.8}, "RPBE against r²SCAN+rVV10": {"on_each_member's_sign": {"agree": 0, "disagree": 2}, "on_each_pair's_order": {"agree": 1, "disagree": 0}, "mean_difference": 1.2, "mean_absolute_difference_as_percent_of_the_mean_size": 224.3, "mean_absolute_difference_in_changes_between_members_as_percent_of_their_mean_size": 3.8}}}, {"quantity": "the adsorption energy, in eV", "methods_and_checks": ["Plane-wave PAW DFT on slabs in the DFT code, with no zero-point terms. A learned potential proposed the structures, r²SCAN+rVV10 converged them, and any other method is a single point on those. This sort of step missed our check against measurements. Against 4 measured apparent activation energies, of silanes with silica's OH and of water with Al–CH₃, with zero-point terms added, r²SCAN+rVV10 was off by 0.27 eV on average (31% of their mean size), and too low in 2. On the same structures the error was 0.26 eV (30%) in HSE06-D3(BJ), 0.28 eV (33%) in rev-vdW-DF2, 0.48 eV (56%) in RPBE. Of 5 differences over 0.3 eV between those cases, r²SCAN+rVV10 had the right sign in 3, and was off by 0.45 eV (55%) on average. One reference was measured in supercritical CO₂, and one is our slope through two measured rates. No barrier of a metal precursor, or on a nitride, was checked. As a rough test of energies, one molecule's ligand exchanges in r²SCAN+rVV10 released this share of a whole cycle's measured heat, which includes the film's condensation: 72% for Al₂O₃. RPBE has no dispersion term, so can put a state that dispersion binds, as it does a large adsorbed molecule, far too high. The methods' agreement is therefore also counted without it. A value “on a cluster” is a hybrid's on the slab, corrected to the named method on a cluster that is cut from it, and so isn't independent of that hybrid's."], "members": [{"member": "Al (monomer)", "r²SCAN+rVV10": -1.34, "CCSD(T) on a cluster": -1.35, "HSE06-D3(BJ)": -1.36, "rev-vdW-DF2": -1.15, "RPBE": -0.01, "ωB97M-V": -1.34}, {"member": "Ga", "r²SCAN+rVV10": -1.0, "CCSD(T) on a cluster": -1.0, "HSE06-D3(BJ)": -1.01, "rev-vdW-DF2": -0.83, "RPBE": 0.28, "ωB97M-V": -1.01}], "agreement": {"margin": 0.03, "all methods but CCSD(T) on a cluster and RPBE": {"on_each_member's_sign": {"agree": 2, "disagree": 0}, "on_each_pair's_order": {"agree": 1, "disagree": 0}}, "all methods": {"on_each_member's_sign": {"agree": 0, "disagree": 1, "too_close_to_tell": 1}, "on_each_pair's_order": {"agree": 1, "disagree": 0}}, "HSE06-D3(BJ) against r²SCAN+rVV10": {"on_each_member's_sign": {"agree": 2, "disagree": 0}, "on_each_pair's_order": {"agree": 1, "disagree": 0}, "mean_difference": -0.015, "mean_absolute_difference_as_percent_of_the_mean_size": 1.3, "mean_absolute_difference_in_changes_between_members_as_percent_of_their_mean_size": 2.9}, "rev-vdW-DF2 against r²SCAN+rVV10": {"on_each_member's_sign": {"agree": 2, "disagree": 0}, "on_each_pair's_order": {"agree": 1, "disagree": 0}, "mean_difference": 0.18, "mean_absolute_difference_as_percent_of_the_mean_size": 15.4, "mean_absolute_difference_in_changes_between_members_as_percent_of_their_mean_size": 5.9}, "ωB97M-V against r²SCAN+rVV10": {"on_each_member's_sign": {"agree": 2, "disagree": 0}, "on_each_pair's_order": {"agree": 1, "disagree": 0}, "mean_difference": -0.005, "mean_absolute_difference_as_percent_of_the_mean_size": 0.4, "mean_absolute_difference_in_changes_between_members_as_percent_of_their_mean_size": 2.9}, "CCSD(T) on a cluster against r²SCAN+rVV10": {"on_each_member's_sign": {"agree": 2, "disagree": 0}, "on_each_pair's_order": {"agree": 1, "disagree": 0}, "mean_difference": -0.005, "mean_absolute_difference_as_percent_of_the_mean_size": 0.4, "mean_absolute_difference_in_changes_between_members_as_percent_of_their_mean_size": 2.9}, "RPBE against r²SCAN+rVV10": {"on_each_member's_sign": {"agree": 0, "disagree": 1, "too_close_to_tell": 1}, "on_each_pair's_order": {"agree": 1, "disagree": 0}, "mean_difference": 1.31, "mean_absolute_difference_as_percent_of_the_mean_size": 111.5, "mean_absolute_difference_in_changes_between_members_as_percent_of_their_mean_size": 14.7}}}, {"quantity": "the reaction energy, in eV", "methods_and_checks": ["Plane-wave PAW DFT on slabs in the DFT code, with no zero-point terms. A learned potential proposed the structures, r²SCAN+rVV10 converged them, and any other method is a single point on those. This sort of step missed our check against measurements. Against 4 measured apparent activation energies, of silanes with silica's OH and of water with Al–CH₃, with zero-point terms added, r²SCAN+rVV10 was off by 0.27 eV on average (31% of their mean size), and too low in 2. On the same structures the error was 0.26 eV (30%) in HSE06-D3(BJ), 0.28 eV (33%) in rev-vdW-DF2, 0.48 eV (56%) in RPBE. Of 5 differences over 0.3 eV between those cases, r²SCAN+rVV10 had the right sign in 3, and was off by 0.45 eV (55%) on average. One reference was measured in supercritical CO₂, and one is our slope through two measured rates. No barrier of a metal precursor, or on a nitride, was checked. As a rough test of energies, one molecule's ligand exchanges in r²SCAN+rVV10 released this share of a whole cycle's measured heat, which includes the film's condensation: 72% for Al₂O₃. RPBE has no dispersion term, so can put a state that dispersion binds, as it does a large adsorbed molecule, far too high. The methods' agreement is therefore also counted without it. A value “on a cluster” is a hybrid's on the slab, corrected to the named method on a cluster that is cut from it, and so isn't independent of that hybrid's."], "members": [{"member": "Al (monomer)", "r²SCAN+rVV10": -2.88, "HSE06-D3(BJ)": -2.8, "rev-vdW-DF2": -2.65, "RPBE": -1.91, "ωB97M-V": -2.85}, {"member": "Ga", "r²SCAN+rVV10": -1.94, "HSE06-D3(BJ)": -1.86, "rev-vdW-DF2": -1.78, "RPBE": -0.97, "ωB97M-V": -1.93}], "agreement": {"margin": 0.03, "all methods but RPBE": {"on_each_member's_sign": {"agree": 2, "disagree": 0}, "on_each_pair's_order": {"agree": 1, "disagree": 0}}, "all methods": {"on_each_member's_sign": {"agree": 2, "disagree": 0}, "on_each_pair's_order": {"agree": 1, "disagree": 0}}, "HSE06-D3(BJ) against r²SCAN+rVV10": {"on_each_member's_sign": {"agree": 2, "disagree": 0}, "on_each_pair's_order": {"agree": 1, "disagree": 0}, "mean_difference": 0.08, "mean_absolute_difference_as_percent_of_the_mean_size": 3.3, "mean_absolute_difference_in_changes_between_members_as_percent_of_their_mean_size": 0.0}, "rev-vdW-DF2 against r²SCAN+rVV10": {"on_each_member's_sign": {"agree": 2, "disagree": 0}, "on_each_pair's_order": {"agree": 1, "disagree": 0}, "mean_difference": 0.195, "mean_absolute_difference_as_percent_of_the_mean_size": 8.1, "mean_absolute_difference_in_changes_between_members_as_percent_of_their_mean_size": 7.4}, "ωB97M-V against r²SCAN+rVV10": {"on_each_member's_sign": {"agree": 2, "disagree": 0}, "on_each_pair's_order": {"agree": 1, "disagree": 0}, "mean_difference": 0.02, "mean_absolute_difference_as_percent_of_the_mean_size": 0.8, "mean_absolute_difference_in_changes_between_members_as_percent_of_their_mean_size": 2.1}, "RPBE against r²SCAN+rVV10": {"on_each_member's_sign": {"agree": 2, "disagree": 0}, "on_each_pair's_order": {"agree": 1, "disagree": 0}, "mean_difference": 0.97, "mean_absolute_difference_as_percent_of_the_mean_size": 40.2, "mean_absolute_difference_in_changes_between_members_as_percent_of_their_mean_size": 0.0}}}]}